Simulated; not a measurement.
{"formula": "Cr4ZnC2P", "space_group": "P-6m2", "property": "plasma frequency and Fermi velocity", "method": {"name": "r²SCAN", "program": "The DFT code and BoltzTraP2 26.3.1", "known_error": "In our tests on 28 metals, its plasma frequencies missed the measured ones by 13% in the median and were mostly too high, most of all in the magnets Fe and FeSn, at 1.7 and 2.6 times the measured."}, "notes": ["BoltzTraP2 interpolated the bands from 704 irreducible k-points. The sums over the Fermi surface are at 300 K, without spin–orbit coupling. The plasma frequency is Drude's, unscreened. All electrons are taken to have one mean free path λ, which isn't calculated. Correlations that make electrons heavier are left out.", "These are the figures of the magnetic order that is given, and can change much with that order.", "The remaining notes are on the crystal's structure and ground state.", "r²SCAN puts the magnetic metals Cr, Fe and Co too low in energy beside many of their compounds, so one that has been made can seem unstable, most of all where that element is among its competing phases.", "r²SCAN can give a metal moments that are too large, or that the real one lacks, and can choose the wrong order."], "structure": {"cell": {"a": 3.024, "c": 11.654}, "sites": [["Cr", "2g", 0, 0, 0.357], ["Cr", "2h", "1/3", "2/3", 0.1805], ["Zn", "1a", 0, 0, 0], ["C", "2i", "2/3", "1/3", 0.2632], ["P", "1d", "1/3", "2/3", 0.5]], "relaxed_in": "r²SCAN", "starting_structure": "a calculated one from the Open Quantum Materials Database"}, "values": {"plasma_frequency_eV": 1.69, "rms_fermi_velocity_1e5_m_per_s": 1.32, "resistivity_times_mean_free_path_1e-16_ohm_m2": 27.5, "lowest_plasma_frequency_eV": 0.64, "highest_plasma_frequency_eV": 2.02, "resistivity_times_mean_free_path_along_best_axis_1e-16_ohm_m2": 19.2, "resistivity_times_mean_free_path_along_worst_axis_1e-16_ohm_m2": 194}, "ground_state": {"method": "r²SCAN", "program": "dft", "energy_above_hull_meV_per_atom": 93, "magnetic_order": "antiferromagnetic"}, "notes_on_the_results": {"notes": ["The plasma frequency is 2.02 eV in the ab plane and 0.64 along c, with a root mean square of 1.69. On their own k-mesh, these sums have 0.72 states per eV and atom at the Fermi level.", "The resistivity times λ is 19.2 × 10⁻¹⁶ Ω m² in the ab plane and 194 along c, with a harmonic mean of 27.5."]}, "run_times": {"this_property": ["r²SCAN single point with band energies, 8 runs (16 atoms, 768 k-points, spin-polarised): from 29 s (bands at 54 k-points) to 3.8 min (bands at 320 k-points) on 16 vCPUs (Intel Xeon), summing to 13 min.", "BoltzTraP2, band interpolation and Boltzmann transport, 4 runs (16 atoms, 16 bands): from 7 s (104 irreducible k-points) to 13 s (704 irreducible k-points) on 4 vCPUs (AMD EPYC), summing to 35 s.", "Together these used 3.6 vCPU-hours."]}}